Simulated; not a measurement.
{"material": "amorphous Zn₄₀Ga₂₄Si₂₁Sn₁₅ oxide", "family": "amorphous oxide semiconductors", "design": {"base": "Zn", "second": "Ga", "second_percent": 24, "third": "Sn", "third_percent": 15, "fourth": "Si", "fourth_percent": 21}, "nominal_atomic_percent": {"Ga": 9.68, "O": 59.68, "Si": 8.47, "Sn": 6.05, "Zn": 16.13}, "method": "One cell of this glass, which learned potentials quenched from the melt and DFT then relaxed. One cell's values scatter about the glass's. Springs kept the hot anions from pairing. So fast a quench leaves more disorder than a real glass has, and the composition may really crystallise or unmix. VASP then calculated the cells in r²SCAN+rVV10 at one k-point, without spin. A cell counts as relaxed if no force is over 0.15 eV/Å. A learned potential proposes how the ions follow a strain or a field, and directions in which it slides are pinned. That can leave one cell's modulus a fifth too high. The moduli are Voigt's averages, an upper bound. Neighbours are counted within 1.32 times the cation's usual distance to its three nearest anions, and their means are over the cations. The mean bond length averages each kind of bond's median. The formation energy is from the elements' crystals and molecules, whose runs had their own cutoff and k-meshes, with no correction. The electrons' responses are plain r²SCAN's. ε∞ is from our DFT code, by perturbation theory on a 3×3×3 mesh, with the cells as VASP had relaxed them. The ions' part of κ is VASP's, with Born charges from a finite field at one k-point. The spectrum is VASP's, of independent electrons on a 3×3×3 mesh, with the empty bands raised by HSE06's shift. Tauc's line is fitted where α is 30,000 to 200,000 per cm, and no gap is given where it ends well below the cells' lowest transitions. The index is at 633 nm, from our DFT code's ε∞, with that spectrum's dispersion.", "check_against_measurements": {"summary": "Against measurements on dense films and bulk glasses of oxides and oxynitrides, this method's mean error, and its root-mean-square error in a change, were: density 1% low and 5% (45 cases); Young's modulus 18% low and 21% (29 cases); index 1% high and 3% (34 cases); dielectric constant κ 3% low and 37% (76 cases); Tauc gap 13% low and 23% (31 cases, and 1 with no value). Over amorphous materials of all sorts, they were 1% high and 2% for 50 bond lengths, and 1% high and 13% for 53 coordination numbers. No formation energy or thermal conductivity was compared. Those cases had ε∞ from VASP's finite field at one k-point, so the index and κ with our DFT code's ε∞ haven't been compared with measurements.", "properties": {"density": {"bar": "met", "least_change_taken_as_resolved": "12%"}, "Young's modulus": {"bar": "missed, with an error in a change of 21% (23% among films), against a bar of 11% and 64% for predicting no change", "least_change_taken_as_resolved": "26%"}, "refractive index": {"bar": "missed, with an error in a change of 4.1% among films, against a bar of 3.5% and 19% for predicting no change", "least_change_taken_as_resolved": "7%"}, "dielectric constant κ": {"bar": "missed, with an error in a change of 37% (45% among films), against a bar of 15% and 90% for predicting no change", "least_change_taken_as_resolved": "57%"}, "mean bond length": {"bar": "missed, with an error in a change of 2.7% among films, against a bar of 2% and 22% for predicting no change", "least_change_taken_as_resolved": "4%"}, "mean coordination number": {"bar": "missed, with an error in a change of 13% (15% among films), against a bar of 10% and 69% for predicting no change", "least_change_taken_as_resolved": "17%"}}}, "atoms_in_the_cell": {"Ga": 10, "O": 59, "Si": 8, "Sn": 6, "Zn": 16}, "density_g_per_cm3": 4.88, "youngs_modulus_gpa": 87.823, "mean_coordination": 4.5, "mean_bond_length_angstrom": 1.907, "formation_energy_ev_per_atom": -2.024, "static_dielectric_constant": 10.968, "refractive_index": 1.886, "bulk_modulus_gpa": 82.226, "shear_modulus_gpa": 33.216, "electronic_dielectric_constant": 3.447, "hse06_gap_between_levels_at_gamma_ev": 2.975, "failures": [], "structure_from_the_learned_potential": {"cubic_cell_side_angstrom": 10.755, "positions_angstrom": {"Ga": [[6.338, 8.28, 5.535], [10.448, 6.94, 4.604], [10.695, 7.826, 8.829], [3.922, 10.741, 0.544], [0.243, 2.167, 9.656], [3.014, 1.381, 3.086], [2.52, 7.785, 3.656], [9.194, 9.45, 2.726], [0.645, 10.534, 7.927], [5.529, 1.688, 5.54]], "O": [[9.126, 3.059, 0.958], [5.685, 4.959, 2.884], [10.745, 3.476, 8.365], [6.813, 1.211, 4.154], [9.656, 2.65, 5.501], [6.346, 6.775, 4.425], [10.449, 8.458, 5.604], [9.676, 10.717, 3.983], [9.341, 1.392, 9.627], [7.366, 9.447, 2.675], [3.996, 9.225, 7.874], [3.536, 6.019, 6.398], [3.107, 3.299, 2.898], [7.832, 8.645, 0.251], [8.112, 4.249, 4.04], [1.474, 6.446, 4.437], [10.287, 9.672, 9.23], [5.365, 9.66, 1.116], [9.084, 7.85, 7.691], [7.215, 1.631, 6.597], [1.499, 1.046, 8.981], [1.579, 0.395, 6.375], [3.294, 6.986, 9.171], [4.571, 0.919, 7.088], [9.647, 7.618, 3.045], [1.45, 7.967, 2.157], [4.485, 0.931, 9.858], [10.124, 5.353, 5.427], [3.966, 6.957, 3.06], [2.318, 9.268, 4.658], [0.45, 4.881, 10.461], [1.494, 8.73, 8.083], [0.689, 2.619, 0.682], [7.616, 0.858, 0.839], [7.111, 2.821, 9.701], [6.405, 7.454, 7.155], [1.861, 3.877, 5.63], [6.28, 7.198, 1.765], [3.603, 3.663, 8.415], [1.192, 1.364, 3.701], [5.992, 5.464, 8.712], [7.899, 9.295, 5.622], [4.276, 4.349, 0.158], [0.615, 4.779, 2.259], [9.287, 5.396, 1.233], [2.85, 9.362, 10.317], [0.606, 6.11, 8.102], [9.054, 5.51, 9.14], [7.898, 4.658, 6.52], [7.326, 10.484, 8.826], [6.725, 3.241, 1.438], [5.193, 3.475, 5.522], [0.257, 7.661, 10.626], [3.908, 1.028, 4.648], [5.026, 9.341, 5.091], [9.697, 10.566, 6.829], [2.399, 0.186, 1.644], [10.148, 10.209, 1.275], [4.659, 1.431, 1.929]], "Si": [[9.213, 9.009, 6.515], [2.925, 8.547, 8.919], [10.484, 4.034, 1.016], [9.009, 4.185, 5.378], [10.556, 4.957, 8.94], [6.653, 8.726, 1.357], [5.486, 6.574, 3.035], [7.72, 2.431, 0.407]], "Sn": [[8.45, 0.891, 5.267], [8.693, 10.315, 10.298], [4.745, 3.476, 1.816], [7.663, 6.111, 7.916], [3.534, 10.263, 5.972], [0.013, 6.7, 1.552]], "Zn": [[7.782, 4.718, 2.214], [1.262, 9.313, 0.715], [3.076, 5.135, 9.65], [3.682, 4.066, 6.471], [5.441, 3.763, 9.403], [4.701, 6.602, 7.734], [0.505, 1.063, 1.876], [5.466, 10.574, 8.576], [6.393, 4.772, 4.97], [3.303, 1.755, 8.579], [0.726, 10.331, 4.684], [1.878, 4.5, 3.768], [7.814, 1.599, 8.356], [1.644, 5.756, 6.425], [0.965, 2.227, 5.511], [6.351, 0.517, 2.423]]}}, "structure_relaxed_by_dft": {"cubic_cell_side_angstrom": 10.724, "positions_angstrom": {"Ga": [[6.315, 8.27, 5.504], [10.414, 6.916, 4.601], [10.677, 7.797, 8.794], [3.906, 10.714, 0.536], [0.263, 2.153, 9.63], [2.986, 1.369, 3.078], [2.519, 7.763, 3.656], [9.143, 9.409, 2.714], [0.663, 10.504, 7.907], [5.516, 1.694, 5.52]], "O": [[9.105, 3.033, 1.016], [5.643, 4.931, 2.889], [0.015, 3.449, 8.315], [6.801, 1.213, 4.13], [9.627, 2.636, 5.491], [6.345, 6.766, 4.389], [10.417, 8.446, 5.592], [9.642, 10.689, 3.951], [9.31, 1.405, 9.626], [7.311, 9.4, 2.657], [4.008, 9.193, 7.842], [3.551, 6.029, 6.346], [3.084, 3.285, 2.885], [7.83, 8.595, 0.236], [8.085, 4.239, 4.036], [1.471, 6.418, 4.428], [10.269, 9.644, 9.202], [5.331, 9.583, 1.056], [9.054, 7.827, 7.673], [7.194, 1.632, 6.58], [1.527, 1.034, 8.971], [1.577, 0.405, 6.354], [3.279, 6.965, 9.147], [4.561, 0.928, 7.074], [9.583, 7.581, 3.045], [1.416, 7.957, 2.173], [4.494, 0.953, 9.832], [10.091, 5.337, 5.441], [3.965, 6.973, 3.008], [2.302, 9.245, 4.661], [0.478, 4.843, 10.42], [1.501, 8.7, 8.024], [0.697, 2.6, 0.692], [7.591, 0.839, 0.834], [7.1, 2.826, 9.674], [6.396, 7.431, 7.122], [1.859, 3.867, 5.632], [6.285, 7.136, 1.725], [3.589, 3.677, 8.392], [1.165, 1.37, 3.705], [5.984, 5.48, 8.745], [7.872, 9.3, 5.605], [4.238, 4.332, 0.166], [0.591, 4.765, 2.271], [9.253, 5.383, 1.19], [2.829, 9.353, 10.268], [0.624, 6.088, 8.07], [9.046, 5.484, 9.118], [7.865, 4.643, 6.523], [7.321, 10.434, 8.777], [6.7, 3.217, 1.441], [5.177, 3.48, 5.497], [0.281, 7.625, 10.589], [3.894, 1.034, 4.638], [5.001, 9.33, 5.048], [9.674, 10.557, 6.812], [2.365, 0.176, 1.638], [10.104, 10.173, 1.266], [4.639, 1.402, 1.92]], "Si": [[9.181, 8.998, 6.508], [2.923, 8.523, 8.88], [10.462, 4.014, 1.016], [8.976, 4.169, 5.379], [10.543, 4.928, 8.9], [6.627, 8.672, 1.322], [5.476, 6.549, 3.004], [7.708, 2.415, 0.41]], "Sn": [[8.429, 0.887, 5.252], [8.673, 10.274, 10.26], [4.726, 3.451, 1.813], [7.643, 6.097, 7.915], [3.522, 10.243, 5.959], [10.719, 6.687, 1.552]], "Zn": [[7.773, 4.695, 2.208], [1.256, 9.293, 0.716], [3.031, 5.128, 9.64], [3.672, 4.062, 6.452], [5.421, 3.758, 9.388], [4.696, 6.587, 7.715], [0.456, 1.057, 1.899], [5.458, 10.544, 8.555], [6.363, 4.794, 4.97], [3.308, 1.767, 8.544], [0.709, 10.298, 4.673], [1.864, 4.477, 3.767], [7.799, 1.605, 8.331], [1.658, 5.751, 6.414], [0.957, 2.224, 5.524], [6.336, 0.509, 2.412]]}}, "run_times": ["r²SCAN response to a field in our DFT code, 4 runs (99 to 104 atoms): 26 to 31 s each on one H100."]}